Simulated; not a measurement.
{"formula": "Cs3Ce3ThSe8", "space_group": "R-3m", "property": "Bader charges", "method": {"name": "r²SCAN+rVV10, with Bader's analysis of the density", "program": "our DFT code", "known_error": "In our tests on over 100 crystals, our DFT code's and VASP's mean charges of an element differed by 0.01 e in the median, and by about 0.3 e at most, in perchlorates, where our DFT code's match a calculation with all the electrons."}, "notes": ["A Bader charge is not an oxidation state: in a salt it's usually smaller, and in an alloy it also counts how the atoms share the space.", "Our own script averages the atoms' charges, and gives any maximum of the density on a bond between two like atoms of a non-metal or metalloid to those atoms.", "The values leave out spin–orbit coupling.", "The remaining notes are on the crystal's structure and ground state.", "r²SCAN leaves the 4f electron of trivalent Ce at the Fermi level, which can make an insulator a metal. A partly filled 4f shell has several states in r²SCAN, and a calculation can end in one that is up to 0.1 eV per atom above the lowest.", "r²SCAN+rVV10 can choose the wrong magnetic order, or give one to a crystal that really has none."], "caution": "The crystal's structure or ground state is in some doubt; see the notes after the results.", "values": {"mean_charges_e": {"Cs": 0.79, "Ce": 1.82, "Th": 2.24, "Se": -1.26}, "mean_basin_volumes_Å3": {"Cs": 39.2, "Ce": 21.7, "Th": 22.2, "Se": 40.4}}, "structure": {"cell": {"a": 8.729, "c": 25.248}, "sites": [["Cs", "9d", 0.5, 0, 0.5], ["Ce", "9e", 0.5, 0, 0], ["Th", "3a", 0, 0, 0], ["Se", "6c", 0, 0, 0.2702], ["Se", "18h", 0.163, 0.837, 0.0624]], "relaxed_in": "r²SCAN+rVV10", "starting_structure": "a calculated one from the Alexandria database"}, "ground_state": {"method": "r²SCAN+rVV10", "program": "our DFT code", "energy_above_hull_meV_per_atom": 11, "magnetic_order": "ferrimagnetic", "kind_of_order_is_decided_in_this_method": false}, "notes_on_the_results": {"notes": ["The basins leave out 5% of the cell, where the density is under 0.001 electrons per bohr³.", "The remaining notes are on the crystal's structure and ground state.", "The magnetic order is undecided, since the lowest states are too close to rank with confidence.", "Beside the open 4f shell of trivalent Ce, the gap in r²SCAN+rVV10 usually opens at the 4f levels, and one of this size was typically a third of HSE06's in our tests."]}, "run_times": {"this_property": ["Our DFT code, r²SCAN+rVV10 single point with Bader charges (15 atoms, 108 k-points, spin-polarised): 6.8 min on 16 vCPUs (Intel Xeon)."]}}